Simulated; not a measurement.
{"series": "the O 1s line of O that is bonded to three Hf and one In at an interface, from that of the amorphous HfO₂ there, by the stack", "what_changes": "the stack, and the atom's own place and strain", "about": "These values are gathered from the members' own records, and the series may have further members that aren't given here. A pair of members is compared in the methods that have both. The methods disagree on it if two put it in opposite orders, each by more than any stated margin, and it's otherwise too close to tell if one is within that margin. Signs are counted likewise. A percentage is null where the mean size is within the margin. Agreement between methods doesn't show that they're right.", "quantities": [{"quantity": "its shift, in eV", "methods_and_checks": [{"for": ["O111 in a stack of HfO₂ on In-terminated InP(001), 1.5 Å into the amorphous HfO₂ from interface 2", "O154 in a stack of HfO₂ on In-terminated InP(001), 2.3 Å into the amorphous HfO₂ from interface 2"], "about": "XPS binding energies by ΔSCF in VASP 6.6.1, with plane waves to 420 eV and PAW potentials, in the screened hybrid HSE06, the meta-GGA r²SCAN and the GGA PBEsol, each self-consistent. A binding energy is the total energy with one core electron taken from one atom, less the ground state's, with the atoms held. The valence electrons relax about the hole. The hole is spherical and has no spin, and the other core electrons are frozen, so there are no multiplets, spin–orbit splittings, satellites or widths. The structures were relaxed beforehand in our DFT code's HSE06. The runs have the one k-point (¼, ¼, ¼). The electron leaves the cell, and the hole's periodic images are removed by this study's own solution of Komsa and Pasquarello's model, with the layers' calculated optical permittivities. That leaves a lone hole at its nearest interface, with the thick layer on each side going on for ever, and with any layer of under 8.5 Å between them as it is. No layer has free carriers. Each binding energy is calculated as a difference from the same line in a gas, and put on an absolute scale by the measured O 1s at 539.9 eV in H₂O (as given in Huang, J. Chem. Theory Comput., 20, 7990, 2024). A shift uses no measured value. The valence edge of InP is its bulk's, at the layer's middle in the clean stack, in each functional's own bands, and a crystal's includes spin–orbit coupling. Its distance from this cell's last filled level is our DFT code's, with r²SCAN's for PBEsol. A measurement from the Fermi level is higher by that level's height over the edge. Against measurements, this study's HSE06 values (r²SCAN's at metals) were off on average by 0.32 eV (28.4%) in 55 shifts of atoms at interfaces or defects (with the right sign in 50 of the 51 of 0.3 eV or more), 0.33 eV (12.1%) in 16 shifts between layers (with the right sign in 16 of the 16 of 0.3 eV or more) and 0.42 eV (42% of a typical shift of 1 eV) in 38 lines counted from another element's or from a metal's Fermi level. Our marks are 25% with nine right signs in ten for each of the first two groups, and 0.5 eV for the third. By those, the first misses. Without GeO₂'s values, whose miss led us to change Ge's PAW file, the first group was 0.29 eV (26.6%) off, and the first misses. 49 more measured values have no calculated one. A measured peak's assignment to a bonding is itself often inferred, and some were measured on another shell, as Ga's and Ge's 3d. Of the shifts in the first two groups, O's 12 were 0.50 eV (32.1%) off. As a test of the frozen core, HSE06's shifts between gas molecules were set against all-electron ΔSCF in PySCF: O 1s was, on average over 15 shifts, 0.02 eV (1%) off. Each value is one atom's, in one small model, and atoms of one bonding differ by a few tenths of an eV in a glass. The core is frozen but for the hole."}, {"for": ["O111 in a stack of amorphous HfO₂ on amorphous InGaZnO₄, 1.5 Å into the amorphous HfO₂ from interface 2"], "about": "XPS binding energies by ΔSCF in VASP 6.6.1, with plane waves to 420 eV and PAW potentials, in the screened hybrid HSE06, the meta-GGA r²SCAN and the GGA PBEsol, each self-consistent. A binding energy is the total energy with one core electron taken from one atom, less the ground state's, with the atoms held. The valence electrons relax about the hole. The hole is spherical and has no spin, and the other core electrons are frozen, so there are no multiplets, spin–orbit splittings, satellites or widths. The structures were relaxed beforehand in our DFT code's HSE06. The runs have the one k-point (¼, ¼, ¼). The electron leaves the cell, and the hole's periodic images are removed by this study's own solution of Komsa and Pasquarello's model, with the layers' calculated optical permittivities. That leaves a lone hole at its nearest interface, with the thick layer on each side going on for ever, and with any layer of under 8.5 Å between them as it is. No layer has free carriers. Each binding energy is calculated as a difference from the same line in a gas, and put on an absolute scale by the measured O 1s at 539.9 eV in H₂O (as given in Huang, J. Chem. Theory Comput., 20, 7990, 2024). A shift uses no measured value. The valence edge of amorphous InGaZnO₄ is its bulk's, at the layer's middle in the clean stack, in each functional's own bands, and a crystal's includes spin–orbit coupling. Its distance from this cell's last filled level is our DFT code's, with r²SCAN's for PBEsol. A measurement from the Fermi level is higher by that level's height over the edge. Against measurements, this study's HSE06 values (r²SCAN's at metals) were off on average by 0.32 eV (28.4%) in 55 shifts of atoms at interfaces or defects (with the right sign in 50 of the 51 of 0.3 eV or more), 0.33 eV (12.1%) in 16 shifts between layers (with the right sign in 16 of the 16 of 0.3 eV or more) and 0.42 eV (42% of a typical shift of 1 eV) in 38 lines counted from another element's or from a metal's Fermi level. Our marks are 25% with nine right signs in ten for each of the first two groups, and 0.5 eV for the third. By those, the first misses. Without GeO₂'s values, whose miss led us to change Ge's PAW file, the first group was 0.29 eV (26.6%) off, and the first misses. 49 more measured values have no calculated one. A measured peak's assignment to a bonding is itself often inferred, and some were measured on another shell, as Ga's and Ge's 3d. Of the shifts in the first two groups, O's 12 were 0.50 eV (32.1%) off. As a test of the frozen core, HSE06's shifts between gas molecules were set against all-electron ΔSCF in PySCF: O 1s was, on average over 15 shifts, 0.02 eV (1%) off. Each value is one atom's, in one small model, and atoms of one bonding differ by a few tenths of an eV in a glass. The core is frozen but for the hole."}, {"for": ["O186 in a stack of HfO₂ on In-terminated InAs(001), 1.6 Å into the amorphous HfO₂ from interface 1"], "about": "XPS binding energies by ΔSCF in VASP 6.6.1, with plane waves to 420 eV and PAW potentials, in the screened hybrid HSE06, the meta-GGA r²SCAN and the GGA PBEsol, each self-consistent. A binding energy is the total energy with one core electron taken from one atom, less the ground state's, with the atoms held. The valence electrons relax about the hole. The hole is spherical and has no spin, and the other core electrons are frozen, so there are no multiplets, spin–orbit splittings, satellites or widths. The structures were relaxed beforehand in our DFT code's HSE06. The runs have the one k-point (¼, ¼, ¼). The electron leaves the cell, and the hole's periodic images are removed by this study's own solution of Komsa and Pasquarello's model, with the layers' calculated optical permittivities. That leaves a lone hole at its nearest interface, with the thick layer on each side going on for ever, and with any layer of under 8.5 Å between them as it is. No layer has free carriers. Each binding energy is calculated as a difference from the same line in a gas, and put on an absolute scale by the measured O 1s at 539.9 eV in H₂O (as given in Huang, J. Chem. Theory Comput., 20, 7990, 2024). A shift uses no measured value. The valence edge of InAs is its bulk's, at the layer's middle in the clean stack, in each functional's own bands, and a crystal's includes spin–orbit coupling. Its distance from this cell's last filled level is our DFT code's, with r²SCAN's for PBEsol. A measurement from the Fermi level is higher by that level's height over the edge. Against measurements, this study's HSE06 values (r²SCAN's at metals) were off on average by 0.32 eV (28.4%) in 55 shifts of atoms at interfaces or defects (with the right sign in 50 of the 51 of 0.3 eV or more), 0.33 eV (12.1%) in 16 shifts between layers (with the right sign in 16 of the 16 of 0.3 eV or more) and 0.42 eV (42% of a typical shift of 1 eV) in 38 lines counted from another element's or from a metal's Fermi level. Our marks are 25% with nine right signs in ten for each of the first two groups, and 0.5 eV for the third. By those, the first misses. Without GeO₂'s values, whose miss led us to change Ge's PAW file, the first group was 0.29 eV (26.6%) off, and the first misses. 49 more measured values have no calculated one. A measured peak's assignment to a bonding is itself often inferred, and some were measured on another shell, as Ga's and Ge's 3d. Of the shifts in the first two groups, O's 12 were 0.50 eV (32.1%) off. As a test of the frozen core, HSE06's shifts between gas molecules were set against all-electron ΔSCF in PySCF: O 1s was, on average over 15 shifts, 0.02 eV (1%) off. Each value is one atom's, in one small model, and atoms of one bonding differ by a few tenths of an eV in a glass. The core is frozen but for the hole."}, {"for": ["O192 in a stack of amorphous HfO₂ on amorphous In₃GaZn₂O₈, 0.5 Å into the amorphous HfO₂ from interface 2"], "about": "XPS binding energies by ΔSCF in VASP 6.6.1, with plane waves to 420 eV and PAW potentials, in the screened hybrid HSE06, the meta-GGA r²SCAN and the GGA PBEsol, each self-consistent. A binding energy is the total energy with one core electron taken from one atom, less the ground state's, with the atoms held. The valence electrons relax about the hole. The hole is spherical and has no spin, and the other core electrons are frozen, so there are no multiplets, spin–orbit splittings, satellites or widths. The structures were relaxed beforehand in our DFT code's HSE06. The runs have the one k-point (¼, ¼, ¼). The electron leaves the cell, and the hole's periodic images are removed by this study's own solution of Komsa and Pasquarello's model, with the layers' calculated optical permittivities. That leaves a lone hole at its nearest interface, with the thick layer on each side going on for ever, and with any layer of under 8.5 Å between them as it is. No layer has free carriers. Each binding energy is calculated as a difference from the same line in a gas, and put on an absolute scale by the measured O 1s at 539.9 eV in H₂O (as given in Huang, J. Chem. Theory Comput., 20, 7990, 2024). A shift uses no measured value. The valence edge of amorphous In₃GaZn₂O₈ is its bulk's, at the layer's middle in the clean stack, in each functional's own bands, and a crystal's includes spin–orbit coupling. Its distance from this cell's last filled level is our DFT code's, with r²SCAN's for PBEsol. A measurement from the Fermi level is higher by that level's height over the edge. Against measurements, this study's HSE06 values (r²SCAN's at metals) were off on average by 0.32 eV (28.4%) in 55 shifts of atoms at interfaces or defects (with the right sign in 50 of the 51 of 0.3 eV or more), 0.33 eV (12.1%) in 16 shifts between layers (with the right sign in 16 of the 16 of 0.3 eV or more) and 0.42 eV (42% of a typical shift of 1 eV) in 38 lines counted from another element's or from a metal's Fermi level. Our marks are 25% with nine right signs in ten for each of the first two groups, and 0.5 eV for the third. By those, the first misses. Without GeO₂'s values, whose miss led us to change Ge's PAW file, the first group was 0.29 eV (26.6%) off, and the first misses. 49 more measured values have no calculated one. A measured peak's assignment to a bonding is itself often inferred, and some were measured on another shell, as Ga's and Ge's 3d. Of the shifts in the first two groups, O's 12 were 0.50 eV (32.1%) off. As a test of the frozen core, HSE06's shifts between gas molecules were set against all-electron ΔSCF in PySCF: O 1s was, on average over 15 shifts, 0.02 eV (1%) off. Each value is one atom's, in one small model, and atoms of one bonding differ by a few tenths of an eV in a glass. The core is frozen but for the hole."}], "members": [{"member": "O111 in a stack of HfO₂ on In-terminated InP(001), 1.5 Å into the amorphous HfO₂ from interface 2", "HSE06": 0.12, "r²SCAN": 0.11, "PBEsol": 0.11}, {"member": "O111 in a stack of amorphous HfO₂ on amorphous InGaZnO₄, 1.5 Å into the amorphous HfO₂ from interface 2", "HSE06": 0.71, "r²SCAN": 0.66, "PBEsol": 0.59}, {"member": "O154 in a stack of HfO₂ on In-terminated InP(001), 2.3 Å into the amorphous HfO₂ from interface 2", "HSE06": -0.31, "r²SCAN": -0.31, "PBEsol": -0.28}, {"member": "O186 in a stack of HfO₂ on In-terminated InAs(001), 1.6 Å into the amorphous HfO₂ from interface 1", "HSE06": 0.12, "r²SCAN": 0.11, "PBEsol": 0.07}, {"member": "O192 in a stack of amorphous HfO₂ on amorphous In₃GaZn₂O₈, 0.5 Å into the amorphous HfO₂ from interface 2", "HSE06": 0.57, "r²SCAN": 0.54, "PBEsol": 0.47}], "agreement": {"margin": 0.1, "all methods": {"on_each_member's_sign": {"agree": 4, "disagree": 0, "too_close_to_tell": 1}, "on_each_pair's_order": {"agree": 9, "disagree": 0, "too_close_to_tell": 1}}, "r²SCAN against HSE06": {"on_each_member's_sign": {"agree": 5, "disagree": 0}, "on_each_pair's_order": {"agree": 9, "disagree": 0, "too_close_to_tell": 1}, "mean_difference": -0.02, "mean_absolute_difference_as_percent_of_the_mean_size": 5.5, "mean_absolute_difference_in_changes_between_members_as_percent_of_their_mean_size": 4.8}, "PBEsol against HSE06": {"on_each_member's_sign": {"agree": 4, "disagree": 0, "too_close_to_tell": 1}, "on_each_pair's_order": {"agree": 9, "disagree": 0, "too_close_to_tell": 1}, "mean_difference": -0.05, "mean_absolute_difference_as_percent_of_the_mean_size": 16.9, "mean_absolute_difference_in_changes_between_members_as_percent_of_their_mean_size": 15.7}}}]}